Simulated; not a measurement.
{"formula": "ScFeOs", "space_group": "Imma", "property": "relaxed structure and formation energy", "method": {"name": "r²SCAN", "program": "dft", "known_error": "On magnetic metals in our tests, it missed measured formation enthalpies by 0.08 eV per atom and volumes by 2% on average. Its competing phases and elements may have used any of our builds. Put on one zero, their energies agreed within 0.13 meV per atom in nine of ten, but about one magnetic run in fifty ended in another state."}, "notes": ["A learned potential took the relaxation's first steps, and DFT finished it. No distortion of lower symmetry was looked for, except any that an order of spins or orbitals brings, so the crystal may be unstable against one.", "The values with spin–orbit coupling rest on a further run, with no atom moved and the spins started along c. All the others leave it out.", "The hull is built from a list of measured and predicted phases of these elements, in the same method. Most of those were relaxed by a learned potential and then loosely by DFT, which in a few left the potential's cell as it was.", "In our tests the cohesive energies of 22 transition metals missed by 0.4 eV per atom on average, and a compound carries its elements' errors in proportion.", "The states at the Fermi level are averaged over about 0.1 eV.", "The formation energy is relative to hcp Sc (ferromagnetic in r²SCAN, unlike the real metal; the moments lower that metal by about 40 meV per Sc atom), ferromagnetic bcc Fe and hcp Os.", "Our list of phases has no other structure of this formula, so none was compared.", "r²SCAN puts the magnetic metals Cr, Fe and Co too low in energy beside many of their compounds, so one that has been made can seem unstable, most of all where that element is among its competing phases. In our tests, the formation energies of CoSb, Co₂P, Zr₂Co, HfCo₂, FeGe, FeSi and Cr₃Si lay about 0.1 to 0.2 eV per atom above measured ones, but those of Pt's alloys with Cr or Fe (CrPt₃, FePt, FePt₃ and Fe₃Pt) lay about as far below.", "r²SCAN can give a metal moments that are too large, or that the real one lacks, and can choose the wrong order."], "structure": {"cell": {"a": 5.046, "b": 5.122, "c": 7.284}, "sites": [["Sc", "4e", 0, 0.25, 0.6272], ["Fe", "4c", 0.25, 0.25, 0.25], ["Os", "4a", 0, 0, 0]], "relaxed_in": "r²SCAN", "before_relaxation": {"source": "a calculated one from the Alexandria database", "space_group": "Imma", "cell": {"a": 4.962, "b": 5.161, "c": 7.284}, "sites": [["Sc", "4e", 0, 0.25, 0.6257], ["Fe", "4c", 0.25, 0.25, 0.25], ["Os", "4a", 0, 0, 0]]}}, "values": {"formation_energy_eV_per_atom": -0.369, "energy_above_hull_meV_per_atom": 0, "cohesive_energy_eV_per_atom": 5.97, "band_gap_eV": 0.0, "states_at_fermi_level_per_eV_per_atom": 0.46, "unenhanced_sommerfeld_coefficient_mJ_per_K2_per_mol_of_atoms": 1.08, "density_g_per_cm3": 10.27, "volume_Å3_per_atom": 15.69, "magnetic_order": "ferromagnetic", "kind_of_order_is_decided_in_this_method": true, "net_moment_μB_per_formula_unit": 2.41, "formation_energy_with_spin_orbit_eV_per_atom": -0.375, "band_gap_with_spin_orbit_eV": 0.0, "states_at_fermi_level_with_spin_orbit_per_eV_per_atom": 0.48, "dimensions_of_bonding": 3, "is_polar": false, "nearest_neighbours_Å": {"Fe–Fe": 2.52, "Fe–Os": 2.56, "Sc–Os": 2.98}, "neighbours": {"Sc": "6 Os (4 at 2.98 and 2 at 3.00 Å), 6 Fe (4 at 2.99 and 2 at 3.02 Å) and 4 Sc (2 at 3.09 and 2 at 3.16 Å)", "Fe": "2 Fe at 2.52 Å, 4 Os at 2.56 Å and 6 Sc (4 at 2.99 and 2 at 3.02 Å) [icosahedron]", "Os": "4 Fe at 2.56 Å, 2 Os at 2.56 Å and 6 Sc (4 at 2.98 and 2 at 3.00 Å) [icosahedron]"}, "lowest_mixture_of_other_formulas": [{"formula": "Sc2Fe3Os", "space_group": "R-3m", "share_of_atoms": 0.667, "formation_energy_eV_per_atom": -0.278, "structure_is_by_analogy": true}, {"formula": "ScOs2", "space_group": "P6_3/mmc", "share_of_atoms": 0.333, "formation_energy_eV_per_atom": -0.421, "structure_is_from": "the Materials Project"}], "energy_above_that_mixture_meV_per_atom": -43}, "notes_on_the_results": {"notes": ["The relaxed crystal is itself among the listed phases, one from Alexandria."]}, "run_times": {"relaxation_and_ground_state": ["The learned potential PET-OMat, first guess at the structure, which DFT may not use (6 atoms): 6 s on 4 vCPUs (Intel Xeon).", "r²SCAN single point (6 atoms, 5×5×5 k-mesh, spin-polarised): 11 s on 4 vCPUs (Intel Xeon).", "r²SCAN relaxation, 3 runs (spin-polarised): from 15 s (6 atoms, 432 k-points, 6 steps) to 41 s (12 atoms, 240 k-points, 5 steps) on 16 vCPUs (Intel Xeon), summing to 82 s.", "r²SCAN single point, 5 runs (6 atoms): from 10 s (8×8×8 k-mesh, light settings) to 31 s (10×10×10 k-mesh, spin-polarised) on 4 vCPUs (Intel Xeon), summing to 82 s.", "r²SCAN single point, 9 runs (spin-polarised): from 5 s (12 atoms, 256 k-points, light settings) to 65 s (12 atoms, 500 k-points) on 16 vCPUs, summing to 3.6 min.", "r²SCAN single point with band energies (6 atoms, 10×10×10 k-mesh, bands at 371 k-points, spin-polarised): 40 s on 16 vCPUs (Intel Xeon).", "r²SCAN single point with density of states (6 atoms, 6×6×6 k-mesh, 12×12×12 k-mesh for the density of states, spin-polarised): 10 s on 16 vCPUs (Intel Xeon).", "r²SCAN+SOC single point with density of states (6 atoms, 6×6×6 k-mesh, 12×12×12 k-mesh for the density of states): 30 s on 16 vCPUs (Intel Xeon).", "Together these used 1.8 vCPU-hours."]}}